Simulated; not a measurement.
{"formula": "C10H18CuN2O8", "space_group": "P2_1/c", "property": "refractive index and optical absorption", "method": {"name": "r²SCAN+rVV10 by independent particles, moved to HSE06's gap, without excitons, local fields, phonons or spin–orbit coupling", "program": "dft", "known_error": "We have no test on magnets, and in our tests on 54 other crystals with direct gaps over 1.2 eV, it missed the refractive index measured below the gap by 3% on average."}, "notes": ["The onsets share the error of HSE06's gap. In our tests on nine magnetic oxides of copper, HSE06's gap was always wider than the measured one, by 1.4 eV on average.", "Coordinates of k are in the reciprocal axes of the conventional cell.", "The remaining notes are on the crystal's structure and ground state.", "r²SCAN binds monovalent Cu in oxides too weakly against divalent Cu and the metal, by about 0.1 eV for each Cu atom in our test against measurement. So it makes Cu₂O unstable against CuO and Cu, though the real one is stable.", "Without a U, the gap in r²SCAN+rVV10 of a compound with moments on an open d shell can be several times too narrow.", "r²SCAN+rVV10 can choose the wrong magnetic order, or give one to a crystal that really has none."], "caution": "Some of these results are doubtful; see the notes after them.", "values": {"refractive_index_at_long_wavelengths": 1.66, "electronic_permittivity": 2.75, "refractive_index_at_589_nm": 1.69, "refractive_index_at_589_nm_by_polarisation": {"nearly perpendicular to the bc plane": 1.52, "at 10° from c": 1.76, "along b": 1.78}, "birefringence_at_long_wavelengths": 0.216, "birefringence_at_589_nm": 0.26, "abbe_number": 24, "onset_of_direct_absorption_at_1_per_μm_eV": 3.49, "onset_above_band_gap_eV": 0.0, "onset_of_direct_absorption_at_10_per_μm_eV": 3.5, "direct_absorption_at_589_nm_per_μm": 0, "efficiency_of_an_ideal_solar_cell_0.5_μm_thick_by_direct_absorption_percent": 1.1}, "structure": {"cell": {"a": 8.417, "b": 7.676, "c": 11.965, "beta": 118.22}, "sites": [["N", "4e", 0.4537, 0.2289, 0.9425], ["H", "4e", 0.077, 0.0053, 0.2283], ["H", "4e", 0.0766, 0.6896, 0.6892], ["H", "4e", 0.2163, 0.103, 0.8362], ["H", "4e", 0.2865, 0.7093, 0.4026], ["H", "4e", 0.366, 0.2057, 0.7482], ["H", "4e", 0.3689, 0.5764, 0.9454], ["H", "4e", 0.3981, 0.6713, 0.6526], ["H", "4e", 0.4578, 0.7129, 0.8679], ["H", "4e", 0.4925, 0.6145, 0.179], ["Cu", "2a", 0, 0, 0], ["C", "4e", 0.0011, 0.5493, 0.0812], ["C", "4e", 0.0138, 0.6251, 0.9729], ["C", "4e", 0.3088, 0.1455, 0.9335], ["C", "4e", 0.4069, 0.7097, 0.936], ["C", "4e", 0.4848, 0.2484, 0.8339], ["O", "4e", 0.0046, 0.6086, 0.1796], ["O", "4e", 0.031, 0.7269, 0.4364], ["O", "4e", 0.117, 0.5711, 0.6802], ["O", "4e", 0.2781, 0.1169, 0.0232]], "relaxed_in": "r²SCAN+rVV10", "starting_structure": "a measured one from the Crystallography Open Database"}, "ground_state": {"method": "r²SCAN+rVV10", "program": "dft", "energy_above_hull_meV_per_atom": 211, "magnetic_order": "antiferromagnetic"}, "notes_on_the_results": {"notes": ["Every transition is moved up by 2.04 eV, which makes the least direct gap 3.49 eV, as in HSE06. That is also its band gap.", "The transition across r²SCAN+rVV10's least direct gap, at a point near k = (0.2, 0.25, 0.1), is weak: its Kane energy 2|p|²/m is 0.04 eV, as a mean over polarisations. The first transition at that point whose mean Kane energy is 1 eV or more lies 2.40 eV higher. But absorption is strong just above that gap, so the transition across the least direct gap doesn't describe the edge.", "Some polarisation reaches 1 per μm at 3.49 eV, but from 4.42 to 4.96 eV none does, and only at 5.68 eV do they all. The first polarisation lies along b and the last nearly perpendicular to the bc plane, 90° apart. In between, the strongest absorption falls back to 0.01 per μm, at 4.88 eV.", "Up to 10 eV, the mean ε₂, smoothed by 0.1 eV, has peaks of 1.2 at 3.9 eV, 5.2 at 5.9 eV, 2.7 at 7.7 eV and 2.2 at 9.3 eV.", "The shift exceeds the gap that it corrects, so the strength of the absorption near the edge is uncertain. Where that absorption is strong, the index is uncertain too, even at long wavelengths. In a magnet one shift for all transitions is crude, and those within an ion's own shell, which colour many such crystals, are missing. Local fields would lower the index and the absorption most for light polarised perpendicular to its chains.", "A weaker band lies below the main absorption, and the onset at 1 per μm may be either's.", "The remaining notes are on the crystal's structure and ground state.", "Its volume ends 5% smaller than in the measured structure from which it began. The calculation leaves out thermal and zero-point expansion.", "The spins lie 7.1 Å or more apart and hardly couple, so they would be paramagnetic at all but the lowest temperatures."]}, "run_times": {"this_property": ["HSE06 single point with band energies (78 atoms, 12 k-points, bands at 8 k-points, spin-polarised): 97 s on 32 vCPUs (AMD EPYC).", "r²SCAN+rVV10 single point with independent-particle optics (78 atoms, 60 k-points, 30-point k-mesh for the optics, 310 bands, k·p interpolation between the k-points, spin-polarised): 2.6 min on 16 vCPUs (AMD EPYC).", "r²SCAN+rVV10 single point with independent-particle optics (78 atoms, 60 k-points, 1 k-point for the optics, 91 empty bands, spin-polarised): 2.6 min on 16 vCPUs (AMD EPYC).", "Together these used 2.3 vCPU-hours."]}}